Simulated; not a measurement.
{"formula": "ThB2O5", "space_group": "C2/c", "property": "effective masses", "method": {"name": "r²SCAN without spin–orbit coupling or phonons, as the bare bands' conductivity masses, averaged over each edge's carriers at 300 K", "program": "The DFT code and BoltzTraP2 26.3.1"}, "notes": ["A carrier's mass is the harmonic mean over directions.", "The distance to the next band is the least at one k-point, among the states within 0.1 eV of the edge.", "A density-of-states mass gives the effective density of states at 300 K, and can lie under the conductivity mass where a band isn't parabolic.", "In reality an actinide's 5f bands are much changed by spin–orbit coupling and by correlation, which are left out, so the figures for any edge that is made of them are only a rough guide.", "Coordinates of k are in the reciprocal axes of the conventional cell.", "The remaining notes are on the crystal's structure and ground state.", "The gap in r²SCAN is typically 20 to 30% too narrow, by our tests."], "caution": "Some of these results are doubtful; see the notes after them.", "values": {"electron_mass_mₑ": 12, "electron_masses_by_direction_mₑ": {"at 4° from a": 9.0, "at 4° from the normal to the ab plane": 15, "along b": 16}, "electron_density_of_states_mass_mₑ": 9.3, "effective_density_of_conduction_states_at_300_K_per_cm3": 7.1e+20, "conduction_bottom_at": "Γ", "distance_to_the_next_conduction_band_eV": 0.0, "hole_mass_mₑ": 1.4, "hole_masses_by_direction_mₑ": {"along [101]": 0.62, "along b": 2.6, "at 6° from [10−1]": 6.7}, "hole_density_of_states_mass_mₑ": 5.2, "effective_density_of_valence_states_at_300_K_per_cm3": 3e+20, "valence_top_at": "zone-boundary point k = (1, 0, 0)", "distance_to_the_next_valence_band_eV": 0.0}, "structure": {"cell": {"a": 11.586, "b": 6.956, "c": 10.301, "beta": 101.52}, "sites": [["Th", "8f", 0.1818, 0.2009, 0.3066], ["B", "8f", 0.0254, 0.2542, 0.5], ["B", "8f", 0.1341, 0.3031, 0.8581], ["O", "8f", 0.024, 0.1949, 0.1253], ["O", "8f", 0.0361, 0.325, 0.9108], ["O", "8f", 0.1459, 0.2529, 0.5309], ["O", "8f", 0.1827, 0.4615, 0.8108], ["O", "8f", 0.1858, 0.1316, 0.8405]], "relaxed_in": "r²SCAN", "starting_structure": "a calculated one from the Materials Project"}, "ground_state": {"method": "r²SCAN", "program": "dft", "energy_above_hull_meV_per_atom": 8, "magnetic_order": "none"}, "notes_on_the_results": {"notes": ["With spin–orbit coupling the valence top is at Γ, so the holes' masses may differ from these."], "on_the_method": {"known_error": "We have no test on bands as narrow as its electrons', whose masses depend strongly on the functional, and whose real carriers often hop as small polarons."}}, "run_times": {"this_property": ["r²SCAN single point with band energies, 6 runs (32 atoms, 30 k-points): from 13 s (bands at 44 k-points) to 51 s (bands at 320 k-points) on 16 vCPUs (AMD EPYC), summing to 3.7 min.", "r²SCAN single point with band energies (32 atoms, 30 k-points, bands at 1 k-point): 17 s on 4 vCPUs (AMD EPYC).", "BoltzTraP2, band interpolation and Boltzmann transport (32 atoms, 17 bands, 615 irreducible k-points): 28 s on 4 vCPUs (Intel Xeon).", "Together these used 63 vCPU-minutes."]}}